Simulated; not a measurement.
{"formula": "C5H8S2", "space_group": "P2_1/c", "property": "Bader charges", "method": {"name": "r²SCAN+rVV10, with Bader's analysis of the density", "program": "our DFT code", "known_error": "In our tests on over 100 crystals, our DFT code's and VASP's mean charges of an element differed by 0.01 e in the median, and by about 0.3 e at most, in perchlorates, where our DFT code's match a calculation with all the electrons."}, "notes": ["Sites are numbered by element in the order of the structure's list, and are given only where an element's atoms differ by 0.05 e or more.", "A Bader charge is not an oxidation state: in a salt it's usually smaller, and in an alloy it also counts how the atoms share the space.", "Our own script averages the atoms' charges, and gives any maximum of the density on a bond between two like atoms of a non-metal or metalloid to those atoms.", "The remaining notes are on the crystal's structure and ground state.", "In a crystal of molecules, the gap in r²SCAN+rVV10 was typically 35 to 45% narrower than by G₀W₀ in our tests."], "structure": {"cell": {"a": 5.697, "b": 18.897, "c": 5.673, "beta": 108.62}, "sites": [["C", "4e", 0.0239, 0.1185, 0.2161], ["C", "4e", 0.036, 0.6511, 0.5438], ["C", "4e", 0.1505, 0.046, 0.2756], ["C", "4e", 0.2141, 0.1595, 0.4266], ["C", "4e", 0.2403, 0.6254, 0.2711], ["H", "4e", 0.0291, 0.0017, 0.2806], ["H", "4e", 0.1054, 0.1851, 0.9243], ["H", "4e", 0.0986, 0.612, 0.6924], ["H", "4e", 0.1376, 0.1944, 0.5365], ["H", "4e", 0.2595, 0.6394, 0.092], ["H", "4e", 0.2629, 0.0328, 0.1576], ["H", "4e", 0.3551, 0.5793, 0.3497], ["H", "4e", 0.351, 0.1882, 0.3658], ["S", "4e", 0.3039, 0.6975, 0.502], ["S", "4e", 0.3445, 0.0769, 0.5847]], "relaxed_in": "r²SCAN+rVV10", "starting_structure": "a measured one from the Crystallography Open Database"}, "values": {"mean_charges_e": {"C": -0.05, "H": 0.05, "S": -0.06}, "charges_of_unlike_sites_e": {"C1": 0.12, "C2": -0.09, "C3": -0.1, "C4": -0.09, "C5": -0.1}, "mean_basin_volumes_Å3": {"C": 8.7, "H": 6.2, "S": 25.8}}, "ground_state": {"method": "r²SCAN+rVV10", "program": "our DFT code", "energy_above_hull_meV_per_atom": 181, "magnetic_order": "none"}, "notes_on_the_results": {"notes": ["The remaining notes are on the crystal's structure and ground state.", "Its volume ends 5% smaller than in the measured structure from which it began. The calculation leaves out thermal and zero-point expansion."]}, "run_times": {"this_property": ["Our DFT code, r²SCAN+rVV10 single point with Bader charges (60 atoms, 84 k-points): 28 s on 16 vCPUs (AMD EPYC)."]}}